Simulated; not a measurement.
{"series": "S adatoms on bare faces of compounds and semiconductors", "what_changes": "the substrate", "about": "These values are gathered from the members' own records, and the series may have further members that aren't given here. A pair of members is compared in the methods that have both. The methods disagree on it if two put it in opposite orders, each by more than any stated margin, and it's otherwise too close to tell if one is within that margin. Signs are counted likewise. A percentage is null where the mean size is within the margin. Agreement between methods doesn't show that they're right.", "quantities": [{"quantity": "barrier for hopping, in the easiest direction, in eV"}, {"quantity": "barrier for hopping, in any other direction, in eV"}, {"quantity": "adsorption energy, in eV", "methods_and_checks": ["Plane-wave PAW in the DFT code. Sites and paths were searched on a learned potential that was corrected to each member's first method, and were converged in every semilocal one, while any hybrid's values are single points. An adsorption energy is from the clean slab and the free atom, and is negative where the atom binds. Against 26 measured adsorption energies of metal atoms, nearly all on metals, r²SCAN+rVV10's median error is 26% (0.53 eV; always guessing the measured median gives 15%), and it binds too strongly in 21. That misses our mark of 10%."], "members": [{"member": "bare AlN(10-10)", "note": "Its own record lists a doubt.", "r²SCAN+rVV10": -3.579, "rev-vdW-DF2": -3.637, "PBEsol": -3.871, "HSE06+D3(BJ)": -3.721}, {"member": "bare CoSi₂(111), ending in a Si–Co–Si trilayer", "r²SCAN+rVV10": -4.457, "rev-vdW-DF2": -4.379, "RPBE": -3.893}, {"member": "bare GaAs(110)", "r²SCAN+rVV10": -3.207, "rev-vdW-DF2": -3.265, "PBEsol": -3.522, "HSE06+D3(BJ)": -3.246}, {"member": "bare GaN(10-10)", "note": "Its own record lists a doubt.", "r²SCAN+rVV10": -3.304, "rev-vdW-DF2": -3.382, "PBEsol": -3.555, "HSE06+D3(BJ)": -3.399}, {"member": "bare Ge(100), with buckled dimers (p(2×2))", "note": "Its own record lists a doubt.", "r²SCAN+rVV10": -4.082, "rev-vdW-DF2": -4.018, "PBEsol": -4.292, "HSE06+D3(BJ)": -4.014}, {"member": "bare InAs(110)", "note": "Its own record lists a doubt.", "r²SCAN+rVV10": -3.122, "rev-vdW-DF2": -3.185, "PBEsol": -3.424, "HSE06+D3(BJ)": -3.141}, {"member": "bare InP(110)", "note": "Its own record lists a doubt.", "r²SCAN+rVV10": -3.259, "rev-vdW-DF2": -3.354, "PBEsol": -3.507, "HSE06+D3(BJ)": -3.234}, {"member": "bare MgO(100)", "r²SCAN+rVV10": -2.26, "rev-vdW-DF2": -2.242, "PBEsol": -2.476, "HSE06+D3(BJ)": -2.368}, {"member": "bare NiAl(110)", "r²SCAN+rVV10": -5.096, "rev-vdW-DF2": -4.924, "RPBE": -4.342}, {"member": "bare NiSi(010), in the setting Pnma, whose b is the shortest axis", "note": "Its own record lists a doubt.", "r²SCAN+rVV10": -5.287, "rev-vdW-DF2": -5.117, "RPBE": -4.364}, {"member": "bare RuAl(110)", "note": "Its own record lists a doubt.", "rev-vdW-DF2": -5.375, "r²SCAN+rVV10": -5.477, "RPBE": -4.778}, {"member": "bare Si(100), with buckled dimers (p(2×2))", "note": "Its own record lists a doubt.", "r²SCAN+rVV10": -4.977, "rev-vdW-DF2": -4.813, "PBEsol": -5.152, "HSE06+D3(BJ)": -4.903}, {"member": "bare TaC(100)", "r²SCAN+rVV10": -4.292, "rev-vdW-DF2": -4.139, "RPBE": -3.804}, {"member": "bare TiC(100)", "r²SCAN+rVV10": -4.509, "rev-vdW-DF2": -4.469, "RPBE": -3.783}, {"member": "bare TiN(100)", "note": "Its own record lists a doubt.", "r²SCAN+rVV10": -4.213, "rev-vdW-DF2": -3.974, "RPBE": -3.688}, {"member": "bare TiN(111), ending in Ti", "note": "Its own record lists a doubt.", "rev-vdW-DF2": -6.902, "r²SCAN+rVV10": -7.022, "RPBE": -6.272}, {"member": "bare WC(0001), ending in W", "r²SCAN+rVV10": -6.849, "rev-vdW-DF2": -6.73, "RPBE": -6.049}, {"member": "bare ZrN(100)", "note": "Its own record lists a doubt.", "r²SCAN+rVV10": -5.148, "rev-vdW-DF2": -4.793, "RPBE": -4.403}, {"member": "bare anatase TiO₂(101)", "note": "Its own record lists a doubt.", "r²SCAN+rVV10": -1.864, "rev-vdW-DF2": -1.968, "PBEsol": -2.234, "HSE06+D3(BJ)": -1.929}, {"member": "bare cubic TaN(100), distorted", "note": "Its own record lists a doubt.", "rev-vdW-DF2": -4.923, "RPBE": -4.634}, {"member": "bare monoclinic HfO₂(-111)", "note": "Its own record lists a doubt.", "r²SCAN+rVV10": -2.676, "rev-vdW-DF2": -2.644, "PBEsol": -2.955, "HSE06+D3(BJ)": -2.757}, {"member": "bare monoclinic ZrO₂(-111)", "note": "Its own record lists a doubt.", "r²SCAN+rVV10": -2.729, "rev-vdW-DF2": -2.732, "PBEsol": -3.035, "HSE06+D3(BJ)": -2.865}, {"member": "bare tetragonal W₂N(001), of the β-Mo₂N type", "note": "Its own record lists a doubt.", "rev-vdW-DF2": -6.054, "r²SCAN+rVV10": -6.223, "RPBE": -5.407}, {"member": "bare wurtzite ZnO(10-10)", "note": "Its own record lists a doubt.", "r²SCAN+rVV10": -2.487, "rev-vdW-DF2": -2.543, "PBEsol": -2.701, "HSE06+D3(BJ)": -2.564}, {"member": "bare α-Al₂O₃(0001)", "note": "Its own record lists a doubt.", "r²SCAN+rVV10": -1.924, "rev-vdW-DF2": -2.044, "PBEsol": -2.137, "HSE06+D3(BJ)": -1.946}, {"member": "bare α-quartz SiO₂(0001), closed by siloxane bridges", "note": "Its own record lists a doubt.", "r²SCAN+rVV10": -0.169, "rev-vdW-DF2": -0.163, "PBEsol": -0.058, "HSE06+D3(BJ)": -0.197}, {"member": "bare β-Si₃N₄(0001)", "note": "Its own record lists a doubt, and the adatom is only metastable on the surface. A rearranged structure has an adsorption energy of -4.30 eV in r²SCAN+rVV10.", "r²SCAN+rVV10": -3.749, "rev-vdW-DF2": -3.852, "PBEsol": -4.149, "HSE06+D3(BJ)": -3.867}, {"member": "bare θ-TaN(0001), ending in Ta", "note": "Its own record lists a doubt.", "rev-vdW-DF2": -7.057, "r²SCAN+rVV10": -7.207, "RPBE": -6.432}], "agreement": {"margin": 0.02, "all methods": {"on_each_member's_sign": {"agree": 28, "disagree": 0}, "on_each_pair's_order": {"agree": 353, "disagree": 7, "too_close_to_tell": 3}}, "r²SCAN+rVV10 against rev-vdW-DF2": {"on_each_member's_sign": {"agree": 27, "disagree": 0}, "on_each_pair's_order": {"agree": 348, "disagree": 2, "too_close_to_tell": 1}, "mean_difference": -0.0523, "mean_absolute_difference_as_percent_of_the_mean_size": 2.7, "mean_absolute_difference_in_changes_between_members_as_percent_of_their_mean_size": 7.5}, "PBEsol against rev-vdW-DF2": {"on_each_member's_sign": {"agree": 15, "disagree": 0}, "on_each_pair's_order": {"agree": 103, "disagree": 1, "too_close_to_tell": 1}, "mean_difference": -0.215, "mean_absolute_difference_as_percent_of_the_mean_size": 7.8, "mean_absolute_difference_in_changes_between_members_as_percent_of_their_mean_size": 9.6}, "HSE06+D3(BJ) against rev-vdW-DF2": {"on_each_member's_sign": {"agree": 15, "disagree": 0}, "on_each_pair's_order": {"agree": 103, "disagree": 0, "too_close_to_tell": 2}, "mean_difference": -0.0206, "mean_absolute_difference_as_percent_of_the_mean_size": 2.2, "mean_absolute_difference_in_changes_between_members_as_percent_of_their_mean_size": 7.5}, "RPBE against rev-vdW-DF2": {"on_each_member's_sign": {"agree": 13, "disagree": 0}, "on_each_pair's_order": {"agree": 72, "disagree": 5, "too_close_to_tell": 1}, "mean_difference": 0.537, "mean_absolute_difference_as_percent_of_the_mean_size": 10.2, "mean_absolute_difference_in_changes_between_members_as_percent_of_their_mean_size": 15.2}}}]}